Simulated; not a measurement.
{"formula": "Ca2Mn3CuGe4", "space_group": "P-4m2", "property": "orbital make-up of the electronic states", "method": {"name": "r²SCAN, with Löwdin's projections of the states", "program": "our DFT code", "known_error": "In our tests on 61 crystals, our DFT code and VASP agreed within 0.05 eV on a centre and 1 point on a share nine times in ten, but another choice of orbitals often changes a share by 10 to 60% of itself, and typically moves a centre by 0.1 eV, or by 0.3 for an early metal's d and 0.7 for a metal's p."}, "notes": ["Our DFT code projects the states on free atoms' orbitals, made orthogonal by Löwdin's method, and our own script averages over energy, so counts and shares are approximate.", "A shell's centre is the mean energy of the middle 80% of its filled states, over all its element's atoms, and its marks are the means around their 10% and 90% points. Its count includes its share of the bonds, so a formally empty shell has one too.", "Energies are from the Fermi level, and states are counted down to −12 eV, or −17 for Ge 4s and Ge 4p. A shell may have gaps between its marks, so its centre is a mean and needn't be a level. Weight in a distant band can pull a mark far out, and the centre too.", "Densities of states are of both spins, and are converged to about 5%, except beside narrow peaks and in dips. Those at the Fermi level are averaged over about 0.1 eV, so beside a steep edge they take in its tail.", "The rest of the states lies in shells that aren't named, such as most elements' outer s, or in no orbital, as between the atoms. Most metals' empty p shells aren't projected on, so their neighbours' counts and shares take in part of that weight.", "The empty d shell of Ca is projected on for the shares, and not for the counts.", "The d shell of Ca is wide enough to take in part of the neighbours' states, so its weight at the Fermi level can be too high.", "The remaining notes are on the crystal's structure and ground state.", "r²SCAN can give a metal moments that are too large, or that the real one lacks, and can choose the wrong order."], "values": {"filled_shells": {"Mn 3d": {"electrons_per_atom": 5.6, "centre_eV": -3.19, "lower_mark_eV": -4.4, "upper_mark_eV": -1.2}, "Cu 3d": {"electrons_per_atom": 9.7, "centre_eV": -3.34, "lower_mark_eV": -4.2, "upper_mark_eV": -2.2}, "Ge 4s": {"electrons_per_atom": 1.5, "centre_eV": -9.07, "lower_mark_eV": -10.6, "upper_mark_eV": -4.3}, "Ge 4p": {"electrons_per_atom": 3.6, "centre_eV": -3.0, "lower_mark_eV": -5.8, "upper_mark_eV": -0.9}}, "states_at_the_fermi_level_per_eV_per_atom": 0.25, "mean_states_per_eV_per_atom_in_ranges_from_the_fermi_level": {"−1.5 to 0 eV": 0.44, "−0.3 to 0 eV": 0.25, "0 to 0.3 eV": 0.34, "0 to 1.5 eV": 0.49}, "shares_at_the_fermi_level_percent": {"Mn 3d": 40, "Ge 4p": 32, "Ca 3d": 12, "Cu 3d": 4, "Ge 4s": 3, "the rest": 10}, "states_at_the_fermi_level_per_eV_per_atom_of_its_element": {"Ca 3d": 0.15, "Mn 3d": 0.34, "Cu 3d": 0.093, "Ge 4s": 0.018, "Ge 4p": 0.2}}, "structure": {"cell": {"a": 4.166, "c": 10.684}, "sites": [["Ca", "2g", 0, 0.5, 0.2546], ["Mn", "1a", 0, 0, 0], ["Mn", "1b", 0.5, 0.5, 0], ["Mn", "1c", 0.5, 0.5, 0.5], ["Cu", "1d", 0, 0, 0.5], ["Ge", "2g", 0, 0.5, 0.6274], ["Ge", "2g", 0, 0.5, 0.8641]], "relaxed_in": "r²SCAN", "starting_structure": "a calculated one, made by putting other elements into a structure from the Materials Project or the Crystallography Open Database and relaxing it with the learned potential PET-OMat"}, "ground_state": {"method": "r²SCAN", "program": "our DFT code", "energy_above_hull_meV_per_atom": 6, "magnetic_order": "ferrimagnetic"}, "notes_on_the_results": {"notes": ["Within 1.5 eV of the Fermi level the density of states, per eV and atom and averaged over about 0.1 eV, is highest (0.96) at the upper end of that range. Within 1.5 eV of the Fermi level it is lowest (0.24) at −0.05 eV."]}, "run_times": {"this_property": ["Our DFT code, r²SCAN single point with density of states, 2 runs (10 atoms, 324 k-points, 1,536-point k-mesh for the density of states, spin-polarised): 88 s to 2.0 min each on 16 vCPUs.", "Of these, the runs added for the analysis of the shells (methods run: r²SCAN) used 32 vCPU-minutes.", "Of these, the runs added for the analysis of the Fermi level (methods run: r²SCAN) used 23 vCPU-minutes.", "A calculation may also rest on runs that weren't added for it."]}}